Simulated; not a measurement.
{"formula": "C8H8O14P2Sn4", "space_group": "P2_1/c", "property": "magnetic ground state among collinear orders", "method": {"name": "r²SCAN+rVV10", "program": "dft", "known_error": "On insulators without a U in our tests, it told rightly whether a magnet has a net moment or is an antiferromagnet in 124 of 135, missed measured ordered moments by 0.4 μB on average, and gave an order to 9 of 22 that really have none. Its competing phases and elements may have used any of our builds. Put on one zero, their energies agreed within 0.13 meV per atom in nine of ten, but about one magnetic run in fifty ended in another state."}, "notes": ["The values leave out spin–orbit coupling.", "The gap in r²SCAN+rVV10 is typically 20 to 30% too narrow, by our tests."], "values": {"magnetic_order": "none", "kind_of_order_is_decided_in_this_method": true, "net_moment_μB_per_formula_unit": 0.0}, "structure": {"cell": {"a": 4.753, "b": 22.906, "c": 8.036, "beta": 93.35}, "sites": [["Sn", "4e", 0.0107, 0.0879, 0.3557], ["Sn", "4e", 0.1652, 0.5887, 0.6833], ["H", "4e", 0.177, 0.2273, 0.021], ["H", "4e", 0.2233, 0.2304, 0.2393], ["H", "4e", 0.3098, 0.7345, 0.9921], ["H", "4e", 0.314, 0.7205, 0.7777], ["C", "4e", 0.3354, 0.2259, 0.1252], ["C", "4e", 0.4153, 0.5044, 0.4167], ["C", "4e", 0.4203, 0.1672, 0.5612], ["C", "4e", 0.4494, 0.7253, 0.8912], ["P", "4e", 0.4899, 0.1545, 0.1224], ["O", "4e", 0.1873, 0.1685, 0.4762], ["O", "4e", 0.2085, 0.5382, 0.4181], ["O", "4e", 0.264, 0.1082, 0.1519], ["O", "4e", 0.268, 0.653, 0.2436], ["O", "4e", 0.4099, 0.6478, 0.5554], ["O", "4e", 0.4522, 0.62, 0.9039], ["O", "4e", 0.4915, 0.0231, 0.7918]], "relaxed_in": "r²SCAN+rVV10", "starting_structure": "a measured one from the Crystallography Open Database"}, "ground_state": {"method": "r²SCAN+rVV10", "program": "dft", "energy_above_hull_meV_per_atom": 174}, "notes_on_the_results": {"notes": ["No moments survive from a start with parallel spins."]}}